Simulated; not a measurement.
{"formula": "LiLa(CO3)2", "space_group": "C2/c", "property": "band gap", "method": {"name": "HSE06, without phonons or spin–orbit coupling, but for the values that name the coupling", "program": "dft"}, "notes": ["HSE06's band edges were sought on its k-mesh, at points where the ground state's bands lie at or near their edges, and where its own levels pointed to a narrower gap. So a place that symmetry doesn't fix is usually taken from those bands, and is only rough.", "Coordinates of k are in the reciprocal axes of the conventional cell."], "values": {"band_gap_eV": 6.91, "gap_type": "indirect", "valence_top_at": "near k = (0, 0.67, 0)", "conduction_bottom_at": "near k = (0.67, 0, −0.33)", "least_direct_gap_eV": 7.0, "least_direct_gap_at": "near k = (0.67, 0, −0.33)", "band_gap_with_spin_orbit_eV": 6.89}, "structure": {"cell": {"a": 10.175, "b": 7.874, "c": 6.884, "beta": 124.78}, "sites": [["Li", "4e", 0, 0.2475, 0.25], ["La", "4e", 0, 0.8053, 0.25], ["C", "8f", 0.2321, 0.4425, 0.6273], ["O", "8f", 0.1211, 0.0852, 0.1961], ["O", "8f", 0.1237, 0.3308, 0.5592], ["O", "8f", 0.2029, 0.4147, 0.0211]], "relaxed_in": "r²SCAN", "starting_structure": "a calculated one from the Materials Project"}, "ground_state": {"method": "r²SCAN", "program": "dft", "energy_above_hull_meV_per_atom": 0, "band_gap_eV": 5.04, "magnetic_order": "none"}, "notes_on_the_results": {"notes": ["The gap with spin–orbit coupling is HSE06's, less the 0.02 eV that the coupling takes from the gap in r²SCAN on this structure."], "on_the_method": {"known_error": "In our tests on 19 crystals other than halides to which it gave over 6 eV, HSE06 missed the measured gap, mostly an edge of absorption, by 0.65 eV on average, and was usually too narrow."}}, "run_times": {"this_property": ["HSE06 single point with band energies (20 atoms, 3×3×3 k-mesh, bands at 6 k-points): 17 s on 16 vCPUs (AMD EPYC).", "r²SCAN+SOC single point with band energies (20 atoms, 48 k-points, with a search for the band edges over many further k-points): 14 s on 16 vCPUs (AMD EPYC).", "Together these used 8.3 vCPU-minutes.", "Of these, the runs added for a study of the band edges with spin–orbit coupling (methods run: r²SCAN+SOC) used 3.7 vCPU-minutes.", "A calculation may also rest on runs that weren't added for it."]}}